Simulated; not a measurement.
{"material": "amorphous SiO₂/largely crystalline HfO₂ with an oxide layer of 50% Y and 50% Zr", "family": "dipole layers between amorphous silica and largely crystalline hafnia", "design": {"dopant": "Y", "codopant": "Zr", "share": 50}, "added_cations_1e14_per_cm2": {"Y": 3.63, "Zr": 3.63}, "method": "Learned potentials made this structure. NEP89 quenched the two films, and PET-MAD relaxed them, and then, with every mass set to 25 u, melted the middle of the stack at 5000 K, held it at 3200 K for 4.5 ps, cooled it to 1400 K in 9 ps and then to 100 K, and relaxed it. r²SCAN at 500 eV (PAW, Γ point, dipole correction) then relaxed it for up to 12 steps, towards 0.12 eV/Å. Atoms tagged 0 stayed where the potentials put them, and those tagged 2 moved as one body. The undoped stacks' and crystalline oxides' values were calculated beforehand in the DFT code, with the same PAW files. A threshold shift is the vacuum step of a blank, which is the same stack with a layer of HfO₂, less this stack's.", "check_against_measurements": "This method missed its check: for six elements, differences between mean shifts were 0.32 V off, where 0.25 was allowed and predicting no change gives 0.44. That supports a large change's direction, and not its size. The other quantities are unchecked. Measured with Y alone, in other stacks: −0.14 V for 0.1 nm of its oxide, and −0.22 V for 0.7 nm (Zheng et al., IEEE Transactions on Electron Devices, 2022). No measured shift was compared for Zr.", "limits": "There is no silicon channel, gate metal or fixed charge, and the layer was put at the interface by hand. The potentials have no explicit long-range electrostatics. PET-MAD's energies favour large dipoles more than r²SCAN's do, so it probably exaggerates differences between layers. The slab's free faces can set its gap. The melt's height is fixed by an assumed volume for each oxide, which the added thickness mostly repeats.", "note": "This is one small glass. Its step scatters from glass to glass by 0.6 to 1.2 V, depending on the layer, so only the mean of many is a prediction. A state's shares are as the DFT code divides it among the atoms, and another division would give other shares.", "zero_of_the_shifts": "The blank only adds HfO₂ to HfO₂, which should shift nothing, yet its vacuum step lies 0.26 ± 0.05 V from that of the stack with no layer, for an unknown cause. So the zero of these shifts is unsure by about that much, and those from the blank were mostly more negative than the measured ones.", "threshold_shift_of_all_cells_V": {"mean": -0.286, "standard_error": 0.068, "cells": 128, "mean_from_the_stack_with_no_layer": -0.021}, "r2SCAN": {"vacuum_step_hafnia_less_silica_eV": -1.161, "slab_gap_eV": 3.994, "highest_filled_state_shares": {"Si": 0.0, "O": 0.93, "Hf": 0.0, "Y": 0.06, "Zr": 0.01}, "lowest_empty_state_shares": {"Si": 0.0, "O": 0.37, "Hf": 0.17, "Y": 0.01, "Zr": 0.44}, "threshold_shift_V": 0.2, "largest_force_left_eV_per_angstrom": 0.493, "dopants": {"Y": {"effective_coordination_number": 4.53, "oxygen_bond_angstrom": 2.263, "share_of_its_oxygens_on_Si": 0.44, "share_of_its_oxygens_on_Hf": 0.44}, "Zr": {"effective_coordination_number": 5.07, "oxygen_bond_angstrom": 2.077, "share_of_its_oxygens_on_Si": 0.3, "share_of_its_oxygens_on_Hf": 0.6}}, "Si_O_Si_bridges": 42, "oxygens_on_one_Si": 12, "O_O_bonds": 0}, "structure_from_the_learned_potentials": {"cell_angstrom": [10.5, 10.5, 29.0], "elements": "Si O Si O O Si Si O Si O O O O Si O Si O O O O Si O Si O O Si Si Si O O O O Si O O Si O O O Si O O O Si O Si O O O O O O O Si Si O O O O O O O Si Si Si O Si O O Si O O Hf Hf Hf Hf Hf O O O Hf Hf O Hf Hf O O O O O O Hf O O O O O O Hf Hf O Hf O O O O O O Hf O O O Hf O Hf O Hf Hf O O O O O Hf O Hf O O O O O Hf Hf O Hf Hf O O O O O O O O Y O O O O O O O O Zr O Zr O Y O O Y O Zr Y Zr O", "tags": "1111001010010000000001011110000101010010101000101011001100011111111100112221222221112211211212121111121211121212221211212212121212211221211121221111111111111111111111", "positions_angstrom": [[6.939, 4.721, 9.008], [7.506, 4.47, 13.012], [3.305, 3.242, 12.773], [2.295, 3.161, 13.993], [0.617, 8.298, 5.665], [5.634, 7.336, 8.345], [7.947, 2.926, 13.369], [6.863, 6.361, 8.795], [9.194, 8.696, 11.138], [8.092, 10.269, 7.741], [0.619, 5.64, 5.8], [4.912, 7.93, 9.666], [3.835, 1.949, 5.174], [0.667, 4.243, 6.63], [4.625, 6.351, 7.519], [8.202, 0.136, 6.146], [4.425, 3.103, 7.416], [7.179, 9.641, 5.334], [0.771, 4.534, 8.229], [8.822, 2.155, 8.375], [4.677, 1.736, 8.254], [5.698, 4.145, 9.819], [8.435, 2.931, 7.008], [2.417, 8.668, 9.37], [5.72, 6.518, 12.277], [2.279, 6.034, 11.867], [3.089, 0.891, 10.714], [1.352, 7.004, 6.26], [7.817, 1.752, 6.024], [5.42, 7.312, 5.173], [9.778, 3.491, 6.308], [10.496, 9.06, 10.267], [3.579, 0.453, 5.817], [7.709, 1.918, 12.134], [2.006, 3.444, 6.198], [3.591, 8.46, 10.439], [9.753, 10.49, 5.666], [1.272, 7.04, 7.894], [3.198, 7.412, 11.628], [5.799, 8.831, 5.739], [3.769, 9.938, 11.129], [2.869, 7.014, 5.712], [2.962, 1.875, 11.962], [7.788, 0.97, 8.789], [6.238, 1.427, 8.578], [0.658, 9.84, 6.162], [7.935, 5.028, 10.374], [2.009, 0.063, 5.608], [9.682, 6.389, 9.163], [0.725, 9.852, 7.771], [7.962, 0.36, 10.235], [7.996, 8.144, 10.137], [3.978, 0.544, 7.395], [3.627, 3.347, 6.02], [4.395, 10.426, 16.299], [1.651, 0.557, 10.014], [5.976, 8.555, 7.332], [4.214, 4.76, 5.421], [7.401, 4.099, 7.531], [1.568, 6.11, 13.294], [1.936, 8.058, 16.349], [3.963, 1.746, 9.679], [8.514, 6.572, 10.245], [0.728, 5.972, 8.996], [7.61, 0.328, 11.831], [9.463, 2.941, 13.874], [1.154, 9.677, 9.315], [0.24, 3.961, 15.913], [4.566, 9.791, 5.256], [4.319, 6.324, 5.916], [8.864, 9.786, 12.271], [1.431, 5.942, 10.448], [6.942, 4.404, 22.295], [9.53, 2.651, 23.394], [4.28, 9.653, 23.386], [2.792, 4.439, 18.4], [9.532, 9.65, 23.391], [8.383, 0.904, 23.819], [5.533, 6.152, 21.811], [2.812, 6.153, 22.006], [1.696, 4.404, 22.298], [5.274, 6.21, 19.689], [0.502, 0.87, 15.72], [0.046, 2.647, 19.635], [9.529, 6.15, 23.393], [5.574, 4.407, 23.77], [9.397, 7.893, 20.044], [1.442, 4.356, 20.078], [0.323, 7.906, 23.76], [4.184, 8.029, 19.793], [4.158, 0.839, 19.911], [1.696, 7.904, 22.29], [8.462, 0.832, 16.46], [8.382, 4.404, 23.822], [5.671, 0.874, 16.543], [0.323, 4.399, 23.768], [9.436, 4.389, 19.942], [1.409, 0.934, 20.143], [1.703, 2.578, 15.77], [2.748, 0.967, 18.495], [6.677, 6.224, 18.239], [6.945, 7.899, 22.292], [6.692, 4.408, 20.133], [2.809, 2.656, 22.01], [6.651, 0.942, 20.15], [4.065, 9.708, 17.822], [9.55, 9.069, 17.802], [0.285, 2.646, 21.812], [5.309, 2.686, 19.753], [8.064, 6.15, 22.0], [6.687, 7.891, 20.196], [5.53, 2.662, 21.81], [6.946, 0.904, 22.292], [2.809, 9.654, 21.998], [0.073, 9.604, 19.667], [5.572, 0.905, 23.759], [7.824, 0.944, 18.268], [5.394, 9.67, 19.682], [8.383, 7.897, 23.819], [4.185, 4.463, 19.94], [8.058, 2.655, 22.005], [3.133, 7.907, 23.817], [9.399, 0.765, 19.596], [4.28, 2.655, 23.396], [1.387, 6.066, 18.07], [1.694, 0.903, 22.292], [7.111, 7.758, 14.471], [3.132, 0.902, 23.818], [7.701, 4.181, 16.397], [0.282, 9.655, 21.806], [5.573, 7.904, 23.763], [8.005, 7.81, 18.581], [7.96, 4.495, 18.433], [3.132, 4.407, 23.827], [4.281, 6.154, 23.396], [0.069, 6.096, 19.663], [5.532, 9.649, 21.803], [10.119, 7.613, 15.206], [6.632, 2.704, 18.197], [9.261, 7.079, 11.756], [0.288, 6.149, 21.813], [1.454, 7.881, 20.014], [0.323, 0.899, 23.766], [8.056, 9.651, 22.01], [5.478, 8.512, 13.432], [1.45, 9.817, 18.144], [7.142, 2.393, 14.669], [6.289, 10.147, 12.334], [3.12, 1.032, 16.333], [3.903, 6.197, 18.105], [4.4, 9.418, 15.086], [4.869, 3.386, 13.197], [4.004, 2.698, 18.181], [0.302, 9.322, 16.232], [6.916, 9.567, 18.303], [9.039, 2.647, 15.86], [9.184, 2.767, 18.08], [5.651, 2.952, 16.133], [2.885, 4.263, 16.35], [3.239, 4.654, 11.841], [1.315, 5.987, 15.534], [1.46, 2.582, 18.081], [2.686, 7.85, 18.289], [8.568, 6.538, 13.989], [5.797, 4.709, 11.868], [9.185, 6.159, 18.132]]}, "structure_after_r2SCAN": {"cell_angstrom": [10.5, 10.5, 29.0], "elements": "Si O Si O O Si Si O Si O O O O Si O Si O O O O Si O Si O O Si Si Si O O O O Si O O Si O O O Si O O O Si O Si O O O O O O O Si Si O O O O O O O Si Si Si O Si O O Si O O Hf Hf Hf Hf Hf O O O Hf Hf O Hf Hf O O O O O O Hf O O O O O O Hf Hf O Hf O O O O O O Hf O O O Hf O Hf O Hf Hf O O O O O Hf O Hf O O O O O Hf Hf O Hf Hf O O O O O O O O Y O O O O O O O O Zr O Zr O Y O O Y O Zr Y Zr O", "tags": "1111001010010000000001011110000101010010101000101011001100011111111100112221222221112211211212121111121211121212221211212212121212211221211121221111111111111111111111", "positions_angstrom": [[6.944, 4.735, 8.983], [7.602, 4.461, 12.905], [3.471, 3.18, 12.672], [2.728, 3.187, 14.083], [0.617, 8.298, 5.665], [5.634, 7.336, 8.345], [8.296, 3.087, 13.412], [6.863, 6.361, 8.795], [9.37, 8.594, 11.136], [8.092, 10.269, 7.741], [0.619, 5.64, 5.8], [4.972, 7.915, 9.696], [3.835, 1.949, 5.174], [0.667, 4.243, 6.63], [4.625, 6.351, 7.519], [8.202, 0.136, 6.146], [4.425, 3.103, 7.416], [7.179, 9.641, 5.334], [0.771, 4.534, 8.229], [8.822, 2.155, 8.375], [4.677, 1.736, 8.254], [5.711, 4.147, 9.779], [8.435, 2.931, 7.008], [2.532, 8.682, 9.304], [5.694, 6.52, 12.368], [2.295, 5.962, 11.793], [3.097, 0.86, 10.708], [1.352, 7.004, 6.26], [7.817, 1.752, 6.024], [5.42, 7.312, 5.173], [9.778, 3.491, 6.308], [10.582, 8.925, 10.153], [3.579, 0.453, 5.817], [8.424, 1.901, 12.308], [2.006, 3.444, 6.198], [3.639, 8.447, 10.449], [9.753, 10.49, 5.666], [1.272, 7.04, 7.894], [3.138, 7.356, 11.542], [5.799, 8.831, 5.739], [3.815, 9.931, 11.126], [2.869, 7.014, 5.712], [2.876, 1.847, 11.95], [7.788, 0.97, 8.789], [6.238, 1.427, 8.578], [0.658, 9.84, 6.162], [7.95, 5.018, 10.36], [2.009, 0.063, 5.608], [9.655, 6.358, 9.062], [0.725, 9.852, 7.771], [7.988, 0.444, 10.266], [8.038, 8.077, 10.293], [3.978, 0.544, 7.395], [3.627, 3.347, 6.02], [5.317, 10.213, 16.402], [1.666, 0.51, 10.008], [5.976, 8.555, 7.332], [4.214, 4.76, 5.421], [7.401, 4.099, 7.531], [1.53, 5.98, 13.206], [2.82, 7.748, 16.36], [3.964, 1.738, 9.682], [8.609, 6.522, 10.255], [0.715, 5.964, 8.969], [7.963, 0.392, 11.902], [9.758, 3.64, 13.925], [1.228, 9.635, 9.274], [1.018, 3.692, 16.027], [4.566, 9.791, 5.256], [4.319, 6.324, 5.916], [9.178, 9.768, 12.194], [1.403, 5.848, 10.415], [7.791, 4.192, 22.324], [10.378, 2.439, 23.423], [5.128, 9.442, 23.416], [3.631, 4.209, 18.454], [10.38, 9.439, 23.42], [9.231, 0.693, 23.848], [6.382, 5.94, 21.84], [3.66, 5.941, 22.035], [2.544, 4.192, 22.327], [6.102, 6.011, 19.732], [1.53, 0.452, 15.658], [0.836, 2.427, 19.634], [10.377, 5.938, 23.422], [6.422, 4.195, 23.799], [10.247, 7.712, 20.084], [2.281, 4.118, 20.091], [1.171, 7.694, 23.789], [5.031, 7.815, 19.802], [4.991, 0.592, 19.988], [2.544, 7.693, 22.319], [9.313, 0.892, 16.344], [9.23, 4.192, 23.851], [6.601, 0.632, 16.744], [1.171, 4.188, 23.797], [10.278, 4.187, 20.019], [2.239, 0.706, 20.165], [2.478, 2.268, 15.842], [3.588, 0.711, 18.571], [7.51, 6.064, 18.315], [7.793, 7.687, 22.321], [7.518, 4.2, 20.196], [3.657, 2.444, 22.039], [7.505, 0.749, 20.145], [4.895, 9.512, 17.887], [10.379, 8.894, 17.809], [1.133, 2.434, 21.841], [6.157, 2.453, 19.813], [8.912, 5.938, 22.029], [7.535, 7.712, 20.238], [6.378, 2.45, 21.84], [7.794, 0.692, 22.321], [3.657, 9.443, 22.028], [0.902, 9.411, 19.674], [6.42, 0.694, 23.788], [8.606, 0.771, 18.132], [6.268, 9.46, 19.721], [9.231, 7.685, 23.848], [5.023, 4.252, 19.974], [8.906, 2.444, 22.034], [3.981, 7.696, 23.846], [10.234, 0.568, 19.506], [5.128, 2.444, 23.425], [2.221, 5.804, 18.072], [2.542, 0.692, 22.321], [8.061, 7.431, 14.186], [3.981, 0.69, 23.847], [8.436, 4.202, 16.516], [1.13, 9.443, 21.835], [6.422, 7.692, 23.792], [8.866, 7.626, 18.626], [8.77, 4.333, 18.539], [3.98, 4.195, 23.856], [5.129, 5.943, 23.425], [0.919, 5.884, 19.702], [6.38, 9.438, 21.832], [10.934, 7.272, 15.363], [7.416, 2.561, 18.215], [9.549, 6.963, 11.643], [1.136, 5.937, 21.842], [2.301, 7.641, 20.024], [1.171, 0.687, 23.795], [8.904, 9.439, 22.039], [6.358, 8.345, 13.508], [2.309, 9.555, 18.158], [7.626, 2.465, 14.744], [6.66, 10.288, 12.547], [4.124, 0.912, 16.331], [4.743, 5.947, 18.134], [5.368, 9.164, 15.242], [5.082, 3.194, 12.829], [4.793, 2.438, 18.314], [1.189, 9.015, 16.254], [7.778, 9.361, 18.32], [9.66, 2.806, 15.865], [9.957, 2.645, 18.104], [6.144, 2.714, 16.328], [3.835, 3.876, 16.41], [3.286, 4.621, 11.818], [2.027, 5.732, 15.585], [2.254, 2.296, 18.077], [3.537, 7.605, 18.312], [9.536, 6.106, 13.894], [5.93, 4.745, 11.804], [10.034, 5.962, 18.209]]}, "run_times": ["melt and quench of 2 cells with the learned potential PET-MAD, 64 runs (166 atoms): 2,063 to 6,118 s each on 4 vCPUs (AMD EPYC, Intel Xeon).", "r²SCAN relaxation, 128 runs (166 atoms): 125 to 1,102 s each on 16 vCPUs (AMD EPYC, Intel Xeon).", "HSE06 single point, 4 runs (166 atoms): 423 to 1,475 s each on 16 vCPUs (AMD EPYC, Intel Xeon)."]}